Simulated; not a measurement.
{"series": "an adatom's exchange into the top layer, as the top layers change (dopant: Al; crystal: Si; face: (001)-2×1; cover: none)", "what_changes": "the top layers", "about": "These values are gathered from the members' own records, and the series may have further members that aren't given here. A pair of members is compared in the methods that have both. The methods disagree on it if two put it in opposite orders, each by more than any stated margin, and it's otherwise too close to tell if one is within that margin. Signs are counted likewise. A percentage is null where the mean size is within the margin. Agreement between methods doesn't show that they're right.", "quantities": [{"quantity": "the barrier from the lowest earlier minimum on the surface to the saddle, in eV"}, {"quantity": "the largest rise on the whole way from the reactants to the products, any desorption included, in eV"}, {"quantity": "the reaction energy, in eV", "methods_and_checks": ["Plane-wave PAW DFT on slabs in the DFT code, with no zero-point terms. A learned potential proposed the structures, r²SCAN+rVV10 converged them, and any other method is a single point on those. This sort of step hasn't been checked against measurements. Where 17 of our saddles' energies from the gas were set against experiments, mostly for small molecules on silicon and metals, r²SCAN+rVV10 was off by 0.38 eV on average (70% of their mean size), and too low in 16. On the same structures the error was 0.30 eV (55%) in rev-vdW-DF2, 0.28 eV (51%) in RPBE. RPBE has no dispersion term, so can put a state that dispersion binds, as it does a large adsorbed molecule, far too high. The methods' agreement is therefore also counted without it."], "members": [{"member": "the crystal's own", "note": "Its own record lists a doubt. ", "r²SCAN+rVV10": -0.1, "HSE06-D3(BJ)": -0.12, "rev-vdW-DF2": 0.01, "RPBE": 0.01}, {"member": "with its top layer of As", "note": "Its own record lists a doubt. ", "r²SCAN+rVV10": 0.29, "HSE06-D3(BJ)": 0.26, "rev-vdW-DF2": 0.35, "RPBE": 0.28}, {"member": "with its top layer of Ge", "r²SCAN+rVV10": 0.06, "HSE06-D3(BJ)": 0.04, "rev-vdW-DF2": 0.01, "RPBE": -0.04}, {"member": "with its top layer of Sb", "note": "Its own record lists a doubt. ", "r²SCAN+rVV10": 0.03, "HSE06-D3(BJ)": 0.15, "rev-vdW-DF2": 0.1, "RPBE": -0.06}], "agreement": {"margin": 0.03, "all methods but RPBE": {"on_each_member's_sign": {"agree": 1, "disagree": 0, "too_close_to_tell": 3}, "on_each_pair's_order": {"agree": 4, "disagree": 0, "too_close_to_tell": 2}}, "all methods": {"on_each_member's_sign": {"agree": 1, "disagree": 2, "too_close_to_tell": 1}, "on_each_pair's_order": {"agree": 3, "disagree": 2, "too_close_to_tell": 1}}, "HSE06-D3(BJ) against r²SCAN+rVV10": {"on_each_member's_sign": {"agree": 3, "disagree": 0, "too_close_to_tell": 1}, "on_each_pair's_order": {"agree": 5, "disagree": 0, "too_close_to_tell": 1}, "mean_difference": 0.0125, "mean_absolute_difference_as_percent_of_the_mean_size": 39.6, "mean_absolute_difference_in_changes_between_members_as_percent_of_their_mean_size": 37.5}, "rev-vdW-DF2 against r²SCAN+rVV10": {"on_each_member's_sign": {"agree": 1, "disagree": 0, "too_close_to_tell": 3}, "on_each_pair's_order": {"agree": 4, "disagree": 0, "too_close_to_tell": 2}, "mean_difference": 0.0475, "mean_absolute_difference_as_percent_of_the_mean_size": 60.4, "mean_absolute_difference_in_changes_between_members_as_percent_of_their_mean_size": 40.8}, "RPBE against r²SCAN+rVV10": {"on_each_member's_sign": {"agree": 1, "disagree": 1, "too_close_to_tell": 2}, "on_each_pair's_order": {"agree": 3, "disagree": 2, "too_close_to_tell": 1}, "mean_difference": -0.0225, "mean_absolute_difference_as_percent_of_the_mean_size": 64.6, "mean_absolute_difference_in_changes_between_members_as_percent_of_their_mean_size": 59.2}}}]}